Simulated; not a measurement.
{"formula": "La3SbSe2", "space_group": "Immm", "property": "band gap", "method": {"name": "HSE06, without phonons or spin–orbit coupling, but for the values that name the coupling", "program": "dft", "known_error": "In our tests HSE06 closed several narrow gaps, of up to 0.3 eV, and an optical one of 0.75 eV. A zero can also be false where the real crystal has a lower symmetry."}, "notes": ["The calculation keeps the crystal's symmetry, so it could miss a gap that needs orbitals or charges to order, or atoms to pair."], "values": {"band_gap_eV": 0.0, "band_gap_with_spin_orbit_eV": 0.0}, "structure": {"cell": {"a": 4.418, "b": 6.254, "c": 13.18}, "sites": [["La", "2a", 0, 0, 0], ["La", "4i", 0, 0, 0.3269], ["Sb", "2d", 0.5, 0, 0.5], ["Se", "4j", 0.5, 0, 0.1645]], "relaxed_in": "r²SCAN+rVV10", "starting_structure": "a calculated one from the Alexandria database"}, "ground_state": {"method": "r²SCAN+rVV10", "program": "dft", "energy_above_hull_meV_per_atom": 8, "band_gap_eV": 0.0, "band_gap_with_spin_orbit_eV": 0.0, "magnetic_order": "none"}, "notes_on_the_results": {"notes": ["When HSE06 is made self-consistent with spin–orbit coupling, there is still no gap."]}, "run_times": {"this_property": ["HSE06 single point with band energies (6 atoms, 72 k-points, bands at 7 k-points): 2.5 min on 16 vCPUs (AMD EPYC).", "r²SCAN+SOC single point with band energies (6 atoms, 144 k-points, with a search for the band edges over many further k-points): 63 s on 4 vCPUs (Intel Xeon Platinum 8488C).", "HSE06+SOC single point with band energies (6 atoms, 72 k-points, bands at 4 k-points): 6.7 min on 16 vCPUs (AMD EPYC).", "r²SCAN single point, 2 runs (6 atoms): 3 s (48 k-points) and 14 s (480 k-points) on 4 vCPUs.", "r²SCAN single point with band energies (6 atoms, 243 k-points, bands at 220 k-points): 32 s on 4 vCPUs (Intel Xeon Platinum 8488C).", "Together these used 2.6 vCPU-hours."]}}